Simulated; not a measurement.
{"formula": "Ba2BePaS5", "space_group": "P2_1", "property": "effective masses", "method": {"name": "r²SCAN+rVV10 without spin–orbit coupling or phonons, as the bare bands' conductivity masses, averaged over each edge's carriers at 300 K", "program": "The DFT code and BoltzTraP2 26.3.1", "known_error": "We have no test on magnets or on bands as narrow as its holes', whose masses depend strongly on the functional, and whose real carriers often hop as small polarons."}, "notes": ["A carrier's mass is the harmonic mean over directions.", "The distance to the next band is the least at one k-point, among the states within 0.1 eV of the edge.", "The masses are averaged over magnetic domains.", "The moments are held in their order, which a real crystal may have lost at 300 K. Another order, even of nearly the same energy, can halve or double a heavy mass.", "Values are capped at 50 mₑ. A heavier mass is only rough, and the interpolation's noise can make it far too light.", "In reality an actinide's 5f bands are much changed by spin–orbit coupling and by correlation, which are left out, so the figures for any edge that is made of them are only a rough guide.", "The remaining notes are on the crystal's structure and ground state.", "Few compounds of Pa have been made, so a missing competing phase is likelier than usual.", "A partly filled 5f shell has several states in r²SCAN, and a calculation can end in one that is up to 0.1 eV per atom above the lowest, with another gap and another ranking of the magnetic orders. An order of the 5f electrons can distort a crystal far more here than it really does: in our tests it strained a cubic one by 3.5%.", "r²SCAN puts the filled 5f levels of protactinium too high and the empty ones too low, so the real gap may be much wider than r²SCAN's.", "The ground state's band edges weren't searched for again with spin–orbit coupling, so its gap with that may be too wide. The ground state's two gaps alone don't show whether spin–orbit coupling has inverted the bands.", "With spin–orbit coupling a gap in r²SCAN+rVV10 is usually too narrow, unless the bands are inverted, so it needn't be nearer the real one than the gap without.", "r²SCAN+rVV10 can choose the wrong magnetic order, or give one to a crystal that really has none."], "caution": "Some of these results are doubtful; see the notes after them.", "values": {"electron_mass_mₑ": 0.77, "electron_masses_by_direction_mₑ": {"along b": 0.56, "along a": 0.73, "normal to the ab plane": 1.3}, "electron_density_of_states_mass_mₑ": 0.76, "effective_density_of_conduction_states_at_300_K_per_cm3": 1.7e+19, "distance_to_the_next_conduction_band_of_its_spin_eV": 0.25, "hole_mass_mₑ": "over 50", "hole_masses_by_direction_mₑ": {"at 8° from the normal to the bc plane": "over 50", "along b": "over 50", "at 8° from c": "over 50"}, "hole_density_of_states_mass_mₑ": 18, "effective_density_of_valence_states_at_300_K_per_cm3": 1.9e+21, "distance_to_the_next_valence_band_of_its_spin_eV": 0.0}, "structure": {"cell": {"a": 8.332, "b": 12.941, "c": 8.918, "beta": 103.29}, "sites": [["Ba", "2a", 0.0583, 0, 0.2376], ["Ba", "2a", 0.0595, 0.3458, 0.2232], ["Ba", "2a", 0.434, 0.8414, 0.7678], ["Ba", "2a", 0.4413, 0.4966, 0.7517], ["Be", "2a", 0.2227, 0.0734, 0.8881], ["Be", "2a", 0.3421, 0.5589, 0.1206], ["Pa", "2a", 0.0872, 0.685, 0.3705], ["Pa", "2a", 0.4037, 0.1871, 0.6184], ["S", "2a", 0.0264, 0.1652, 0.9326], ["S", "2a", 0.1522, 0.3268, 0.6014], ["S", "2a", 0.1623, 0.0399, 0.6348], ["S", "2a", 0.1677, 0.6712, 0.6777], ["S", "2a", 0.2511, 0.9341, 0.9989], ["S", "2a", 0.2607, 0.4349, 0.999], ["S", "2a", 0.3314, 0.1732, 0.3164], ["S", "2a", 0.3446, 0.541, 0.3561], ["S", "2a", 0.3452, 0.8236, 0.3905], ["S", "2a", 0.4767, 0.1548, 0.9303]], "relaxed_in": "r²SCAN+rVV10", "starting_structure": "a calculated one from the Alexandria database"}, "ground_state": {"method": "r²SCAN+rVV10", "program": "dft", "energy_above_hull_meV_per_atom": 45, "magnetic_order": "antiferromagnetic"}, "notes_on_the_results": {"notes": ["Spin–orbit coupling, which is left out, takes much of r²SCAN+rVV10's gap, so the real masses may be far from these, and even several times lighter.", "Holes: 860 mₑ at 8° from the normal to the bc plane, 1600 along b and 3500 at 8° from c, with a harmonic mean of 1400. Their density-of-states mass, with all bands and valleys, is 17.8 mₑ. At the edge's own wavevector, the next band of its spin lies 0.01 eV lower. Among the states within 0.1 eV of the edge, that vertical distance falls to zero.", "The gap of these bands, 0.29 eV, is well under HSE06's, 1.58, so their edges may be other states than the real ones, or have other shapes.", "The magnetic cell is twice as large as the crystal's primitive cell. That folds the bands, so the next band can be the same one, brought from another wavevector.", "The remaining notes are on the crystal's structure and ground state.", "The crystal's relaxation began in space group Cmc2_1 with 18 atoms in the primitive cell, and didn't keep that symmetry.", "The ground state's moments on protactinium are the spins alone, without the orbital moments that spin–orbit coupling brings. The real moments on protactinium, and their order, may be quite different, or they may vanish.", "Against the structure on which the magnetic orders were first compared, the lowest one's relaxation strains the crystal by up to 3.6% and shifts atoms by up to 0.52 Å."]}, "run_times": {"this_property": ["r²SCAN+rVV10 single point with band energies, 9 runs (72 atoms, 48 k-points, spin-polarised): from 5.1 min (bands at 1 k-point) to 59 min (bands at 131 k-points) on 16 vCPUs (Intel Xeon), summing to 4.3 h.", "BoltzTraP2, band interpolation and Boltzmann transport (72 atoms, 18 bands, 407 irreducible k-points): 3 s on 4 vCPUs (AMD EPYC).", "Together these used 69 vCPU-hours."]}}